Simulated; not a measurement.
{"formula": "BaAg2PuCl8", "space_group": "P-1", "property": "magnetic ground state among collinear orders", "method": {"name": "r²SCAN+rVV10", "program": "dft", "known_error": "On compounds of Ce, Yb and the actinides in our tests, it told rightly whether a magnet has a net moment or is an antiferromagnet in 29 of 41, and gave moments to 30 of 43 that have no magnetic order."}, "notes": ["The moments are spins alone, and a site's is that within a sphere whose radius is about 0.4 of its atom's shortest bond.", "A label such as Cl3 counts that element's sites, in the structure's order.", "The values with spin–orbit coupling rest on a further run, with no atom moved and the spins started along c. All the others leave it out. A small change in an actinide's spin doesn't show that the coupling matters little.", "A partly filled 5f shell has several states in r²SCAN, and a calculation can end in one that is up to 0.1 eV per atom above the lowest, with another gap and another ranking of the magnetic orders.", "The moments on plutonium are the spins alone, without the orbital moment, which opposes the spin and is usually as large or larger. The real moments on plutonium, and their order, may be quite different, or they may vanish.", "r²SCAN puts the filled 5f levels of plutonium too high and the empty ones too low, so the real gap may be much wider than r²SCAN's, as it was by 1.5 to 2 eV in our tests of three dioxides.", "The ground state's two gaps alone don't show whether spin–orbit coupling has inverted the bands."], "caution": "Some of these results are doubtful; see the notes after them.", "values": {"magnetic_order": "ferromagnetic", "kind_of_order_is_decided_in_this_method": false, "net_moment_μB_per_formula_unit": 4.0, "magnetisation_T": 0.14, "site_moments_μB": {"Pu": 3.93, "Cl3": -0.04}, "with_spin_orbit": {"sizes_of_spin_moments_μB": {"Pu": 3.72}, "net_spin_moment_μB_per_formula_unit": 3.85}, "without_it_on_the_same_k_points": {"sizes_of_spin_moments_μB": {"Pu": 3.93}, "net_spin_moment_μB_per_formula_unit": 4.0}, "list_of_orders": [{"order": "parallel spins", "energy_meV_per_magnetic_atom": 0}, {"order": "spins opposed in none of the Pu–Pu pairs at 6.18 Å, none at 6.53 Å and all at 8.84 Å", "energy_meV_per_magnetic_atom": 0.0}, {"order": "spins opposed in none of the Pu–Pu pairs at 6.18 Å, all at 6.53 Å and none at 8.84 Å", "energy_meV_per_magnetic_atom": 0.1}, {"order": "spins opposed in none of the Pu–Pu pairs at 6.18 Å, all at 6.53 Å and all at 8.84 Å", "energy_meV_per_magnetic_atom": 0.2}, {"order": "spins opposed in all of the Pu–Pu pairs at 6.18 Å, all at 6.53 Å and none at 8.84 Å", "energy_meV_per_magnetic_atom": 1.1}]}, "structure": {"cell": {"a": 6.18, "b": 6.526, "c": 9.079, "alpha": 113.33, "beta": 92.02, "gamma": 98.67}, "sites": [["Ag", "2i", 0.4702, 0.2728, 0.7916], ["Ba", "1a", 0, 0, 0], ["Pu", "1b", 0, 0, 0.5], ["Cl", "2i", 0.071, 0.7111, 0.2086], ["Cl", "2i", 0.1396, 0.7795, 0.6569], ["Cl", "2i", 0.3796, 0.2394, 0.5131], ["Cl", "2i", 0.4689, 0.2705, 0.0662]], "relaxed_in": "r²SCAN+rVV10", "starting_structure": "a calculated one from the Alexandria database"}, "ground_state": {"method": "r²SCAN+rVV10", "program": "dft", "energy_above_hull_meV_per_atom": 65}, "notes_on_the_results": {"notes": ["By their coarse meshes of k-points, the list's energies can be several meV off.", "The crystal's relaxation moved far from the starting structure.", "The magnetic order is undecided, since the lowest states are too close to rank with confidence. One of them has opposed spins and no net moment, and the values are for another.", "This is the lowest state found from 12 collinear starts. The list's distances and energies, per Pu, are from rougher runs with fewer k-points, on the structure relaxed from parallel spins. With the full k-points, and relaxed only where that promised a gain, the best other state lies 0.1 meV per Pu higher. The list leaves out further states, from +1.1 up."]}}